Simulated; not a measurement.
{"formula": "Rb2MnNp2S6", "space_group": "C2/m", "property": "relaxed structure and formation energy", "method": {"name": "r²SCAN+rVV10", "program": "dft", "known_error": "On compounds of Pa to Cm in our tests, with or without rVV10, it missed over 50 measured formation enthalpies by 0.07 to 0.08 eV per atom and 147 volumes by 2.2% on average."}, "notes": ["A learned potential took the relaxation's first steps, and DFT finished it. No distortion of lower symmetry was looked for, except any that an order of spins or orbitals brings, so the crystal may be unstable against one.", "The values with spin–orbit coupling rest on a further run, with no atom moved and the spins started along c. All the others leave it out. With Pa to Cm we haven't tested the coupling's effect on the formation energy against measurement, and it can differ much between functionals and between programs.", "The hull is built from a list of measured and predicted phases of these elements, in the same method. Most of those were relaxed by a learned potential and then loosely by DFT, which in a few left the potential's cell as it was.", "In our tests the cohesive energies of 22 transition metals missed by 0.4 eV per atom on average, and a compound carries its elements' errors in proportion.", "In our tests the cohesive energies of Th to Cm missed by up to 1 eV per atom.", "A label such as S1 counts that element's sites, in the structure's order.", "Our list of phases has no other structure of this formula, so none was compared.", "A partly filled 5f shell has several states in r²SCAN, and a calculation can end in one that is up to 0.1 eV per atom above the lowest, with another gap and another ranking of the magnetic orders.", "The moments on neptunium are the spins alone, without the orbital moment, which opposes the spin and is usually as large or larger. The real moments on neptunium, and their order, may be quite different, or they may vanish.", "Neptunium has no stable isotope, so this crystal is radioactive.", "With spin–orbit coupling a gap in r²SCAN+rVV10 is usually too narrow, so it needn't be nearer the real one than the gap without.", "r²SCAN+rVV10 can choose the wrong magnetic order, or give one to a crystal that really has none."], "values": {"formation_energy_eV_per_atom": -1.635, "energy_above_hull_meV_per_atom": 34, "cohesive_energy_eV_per_atom": 4.67, "band_gap_eV": 1.0, "gap_is_direct": true, "least_direct_gap_eV": 1.0, "density_g_per_cm3": 4.76, "volume_Å3_per_atom": 28.28, "magnetic_order": "antiferromagnetic", "kind_of_order_is_decided_in_this_method": true, "net_moment_μB_per_formula_unit": 0.0, "formation_energy_with_spin_orbit_eV_per_atom": -1.631, "band_gap_with_spin_orbit_eV": 0.9, "dimensions_of_bonding": 3, "is_polar": false, "nearest_neighbours_Å": {"Mn–S": 2.63, "Np–S": 2.7, "Rb–S": 3.3}, "neighbours": {"Rb": "6 S (2 at 3.30, 2 at 3.31 and 2 at 3.36 Å)", "Mn": "6 S (2 at 2.63 and 4 at 2.68 Å) [MnS₆ octahedron, angles 87 to 93°]", "Np": "6 S at 2.70 Å [NpS₆ octahedron, angles 85 to 95°]", "S1": "1 Mn at 2.63 Å, 2 Np at 2.70 Å and 2 Rb at 3.31 Å", "S2": "1 Mn at 2.68 Å, 2 Np at 2.70 Å and 2 Rb at 3.30 and 3.36 Å"}, "shortest_distances_of_other_pairs_Å": {"Rb–Rb": 3.87, "Np–Np": 3.92, "Mn–Np": 3.93}, "lowest_mixture_of_other_formulas": [{"formula": "Rb2NpS3", "space_group": "C2/m", "share_of_atoms": 0.303, "formation_energy_eV_per_atom": -1.73, "structure_is_from": "Alexandria"}, {"formula": "Rb2Mn3S4", "space_group": "Ibam", "share_of_atoms": 0.273, "formation_energy_eV_per_atom": -1.315, "structure_is_from": "the Materials Project"}, {"formula": "Np3S5", "space_group": "Pnma", "share_of_atoms": 0.242, "formation_energy_eV_per_atom": -2.07, "structure_is_from": "the Materials Project"}, {"formula": "RbNp2S6", "space_group": "Immm", "share_of_atoms": 0.182, "formation_energy_eV_per_atom": -1.56, "structure_is_from": "OQMD"}], "energy_above_that_mixture_meV_per_atom": 34}, "structure": {"cell": {"a": 6.809, "b": 11.775, "c": 8.071, "beta": 105.98}, "sites": [["Rb", "4g", 0, 0.1642, 0], ["Mn", "2c", 0, 0, 0.5], ["Np", "4h", 0, 0.3337, 0.5], ["S", "4i", 0.2644, 0, 0.316], ["S", "8j", 0.2265, 0.1656, 0.6867]], "relaxed_in": "r²SCAN+rVV10", "before_relaxation": {"source": "a calculated one from the Alexandria database", "space_group": "C2/m", "cell": {"a": 6.781, "b": 11.747, "c": 8.156, "beta": 105.85}, "sites": [["Rb", "4g", 0, 0.1652, 0], ["Mn", "2c", 0, 0, 0.5], ["Np", "4h", 0, 0.3337, 0.5], ["S", "4i", 0.2611, 0, 0.3211], ["S", "8j", 0.2232, 0.1638, 0.6819]]}}, "notes_on_the_results": {"notes": ["Through its 6 S, Mn shares edges with 6 Np. Through its 6 S, Np shares edges with 3 Mn and 3 Np. That count leaves out Rb.", "The formation energy is relative to bcc Rb, antiferromagnetic δ-Mn (lower in r²SCAN+rVV10 than its usual form), α-Np and orthorhombic S₈.", "Its gap is called direct or indirect in the zone of the magnetic cell, which is twice as large as the crystal's primitive cell and folds its bands. r²SCAN puts the filled 5f levels of neptunium too high and the empty ones too low, so the real gap may be much wider than r²SCAN's."]}, "run_times": {"relaxation_and_ground_state": ["The learned potential PET-OMat, first guess at the structure, which DFT may not use (11 atoms): 7 s on 4 vCPUs (Intel Xeon).", "r²SCAN+rVV10 single point (11 atoms, 30 k-points, spin-polarised): 2.5 min on 4 vCPUs (AMD EPYC).", "r²SCAN+rVV10 single point, 20 runs (spin-polarised): from 21 s (11 atoms, 108 k-points, light settings) to 27 min (22 atoms, 72 k-points) on 16 vCPUs, summing to 62 min.", "r²SCAN+rVV10 relaxation, 3 runs (spin-polarised): from 4.8 min (11 atoms, 63 k-points, 6 steps) to 11 min (22 atoms, 45 k-points, 5 steps) on 16 vCPUs (Intel Xeon), summing to 21 min.", "r²SCAN+rVV10 single point with band energies, 3 runs (22 atoms, spin-polarised): from 6.9 min (12 k-points, bands at 13 k-points) to 14 min (72 k-points, bands at 35 k-points) on 16 vCPUs, summing to 31 min.", "r²SCAN+rVV10+SOC single point with band energies, 2 runs (22 atoms, 12 k-points): 14 min (bands at 13 k-points) and 68 min (with a search for the band edges over many further k-points) on 16 vCPUs (Intel Xeon).", "Together these used 52 vCPU-hours."]}}